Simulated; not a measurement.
{"formula": "HoCr4Al8", "space_group": "I4/mmm", "property": "electric field gradients and quadrupole couplings", "method": {"name": "r²SCAN", "program": "our DFT code", "known_error": "In our tests on 74 crystals, none a known magnet or with a U, 83 quadrupole couplings lay typically 10% from the measured ones, but small ones can be far off, and in four salts with nearly degenerate d orbitals Fe's Mössbauer splittings were mostly 1.6 to 3 times too large."}, "notes": ["The gradients are for atoms at rest. Vzz is the tensor's principal value of largest size. A coupling is the size of eQVzz/h, for the isotope's tabulated quadrupole moment Q (Stone, IAEA, INDC(NDS)-0833, 2021). A site's number counts its element's sites in the structure's order.", "The gradients are those of the magnetic state, whose order, uneven filling of the orbitals or slight distortion can give a site a gradient or an asymmetry that the structure's symmetry forbids. Where it makes a site's atoms differ, the largest is given. An NQR line leaves out the hyperfine field of that order, which would split it.", "In our tests on five metals of lanthanides with 4f in the core, each relaxed in both codes, our DFT code's and VASP's gradients at atoms other than the lanthanide and Pt differed by up to a quarter, and small ones and their asymmetries by more.", "Any hyperfine field from the 4f moments of Ho is left out.", "The remaining notes are on the crystal's structure and ground state.", "Ho is calculated as trivalent, with its 4f electrons held in the core, so their moment and levels are left out. Its PAW file is pslibrary's, regenerated with an added f projector that was set by agreement with VASP.", "r²SCAN can give a metal moments that are too large, or that the real one lacks, and can choose the wrong order."], "caution": "Some of these results are doubtful; see the notes after them.", "values": {"sites": {"Ho": {"Vzz_1e21_V_per_m2": null}, "Cr": {"Vzz_1e21_V_per_m2": -3.22, "asymmetry": 0.2, "isotope": "53Cr", "quadrupole_coupling_size_MHz": 11.7, "highest_NQR_line_MHz": 5.88}, "Al1": {"Vzz_1e21_V_per_m2": 1.88, "asymmetry": 0.61, "Vzz_axis": "along c", "isotope": "27Al", "quadrupole_coupling_size_MHz": 6.67, "highest_NQR_line_MHz": 1.88}, "Al2": {"Vzz_1e21_V_per_m2": 2.83, "asymmetry": 0.74, "Vzz_axis": "at right angles to c", "isotope": "27Al", "quadrupole_coupling_size_MHz": 10.0, "highest_NQR_line_MHz": 2.77}}}, "structure": {"cell": {"a": 8.995, "c": 5.184}, "sites": [["Ho", "2a", 0, 0, 0], ["Cr", "8f", 0.25, 0.25, 0.25], ["Al", "8i", 0.3483, 0, 0], ["Al", "8j", 0.275, 0.5, 0]], "relaxed_in": "r²SCAN", "starting_structure": "a calculated one from the Materials Project"}, "ground_state": {"method": "r²SCAN", "program": "our DFT code", "energy_above_hull_meV_per_atom": 0, "magnetic_order_without_4f_moments": "antiferromagnetic"}, "notes_on_the_results": {"notes": ["In 10²¹ V/m², Vzz comes out as +10.0 (asymmetry 0.00) at Ho. That isn't given as a value, since the 4f electrons are frozen as a round shell, which leaves out their own gradient.", "By Löwdin's projections, Al1's p orbital along the axis of Vzz holds 0.66 electrons, and the two across it 0.81 each on average; Al2's p orbital along the axis of Vzz holds 0.67 electrons, and the two across it 0.84 each on average. These counts move charge from anions to cations, so they compare only between sites with like neighbours, and to about 0.03 electron. In our tests an imbalance of under 0.2 electron followed the gradient poorly.", "At Cr, a coarser mesh of k-points may change the gradient by up to a quarter, or by 0.04 × 10²¹ V/m² where it is small."]}, "run_times": {"this_property": ["Our DFT code, r²SCAN single point with electric field gradients, 2 runs (26 atoms, spin-polarised): 15 s (128 k-points) and 26 s (250 k-points) on 16 vCPUs.", "Our DFT code, r²SCAN single point (26 atoms, 250 k-points, spin-polarised): 33 s on 16 vCPUs (AMD EPYC).", "Together these used 20 vCPU-minutes."]}}